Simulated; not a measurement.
{"formula": "BaMg2Au2", "space_group": "I4/mmm", "property": "phonon-limited electrical resistivity", "method": {"name": "Harmonic phonons and their coupling to the electrons by linear response in PBEsol, with spin–orbit coupling, and then the Boltzmann equation, whose result our own script scales to the converged plasma energy", "program": "dft", "known_error": "In our tests on 16 heavy metals it gave 0.6 to 1.3 times the measured resistivities, and typically 0.85 times."}, "notes": ["The mesh of phonons stands for a supercell 11 Å wide. The electrons' smearing of 0.4 eV, with which the phonons were calculated, can hide a weak charge-density wave. For the sums over the Fermi surface, the phonons and their coupling were interpolated onto a much denser mesh.", "The resistivity that is given without an axis is the inverse of the conductivity's mean over directions, the mean free path is a mean too, and the plasma energy a root mean square.", "In our tests on 19 superconductors, which were without spin–orbit coupling, λ in PBEsol missed the value inferred from experiment by a factor of 1.4 on average.", "It's in PBEsol since we don't run r²SCAN's linear response with spin–orbit coupling."], "caution": "Some of these results are doubtful; see the notes after them.", "structure": {"cell": {"a": 4.463, "c": 12.674}, "sites": [["Ba", "2a", 0, 0, 0], ["Mg", "4d", 0, 0.5, 0.25], ["Au", "4e", 0, 0, 0.3797]], "relaxed_in": "r²SCAN", "starting_structure": "a calculated one from the Open Quantum Materials Database"}, "values": {"resistivity_300K_microohm_cm": 18, "resistivity_by_axis_300K_microohm_cm": {"a": 17, "c": 21}, "resistivity_rise_300K_percent_per_K": 0.35, "resistivity_77K_microohm_cm": 3.7, "resistivity_of_8nm_wire_along_best_of_three_axes_300K_microohm_cm": 30, "current_weighted_mean_free_path_300K_nm": 9.8, "drude_lifetime_300K_fs": 14, "electronic_thermal_conductivity_by_wiedemann_franz_300K_W_per_m_K": 41, "plasma_energy_eV": 4.4, "plasma_energy_by_axis_eV": {"a": 4.5, "c": 4.2}, "root_mean_square_fermi_speed_1e6_m_per_s": 0.61, "states_of_both_spins_at_fermi_level_per_eV_per_atom": 0.49, "electron_phonon_coupling_lambda": 0.31, "transport_electron_phonon_coupling": 0.31, "phonon_energy_below_which_half_of_the_transport_coupling_lies_meV": 8.3, "phonon_energy_below_which_half_of_the_resistivity_at_77K_lies_meV": 7.5}, "ground_state": {"method": "r²SCAN", "program": "dft", "energy_above_hull_meV_per_atom": 0, "magnetic_order": "none"}, "notes_on_the_results": {"notes": ["The values aren't for the structure given, but for the one to which it relaxes again in PBEsol without spin–orbit coupling, where its volume is 3.0% smaller.", "In μΩ cm, the resistivity is 1207 times the transport coupling, λ_tr, over the square of the plasma energy in eV, times 0.98 for how fully 300 K excites the phonons, and times 0.95 for the rest: the current favours the states that scatter least, and the bands change within kT of the Fermi level. The rise with temperature and the value at 77 K are by Ziman's formula, which at 77 K lay 10 to 80% above the full Boltzmann equation in our tests.", "The wire is a square one along a, the best of three directions at right angles, whose walls scatter every electron diffusely. Wires in other directions may differ: in our two tests on cubic metals, they gave up to 7% more in NiAl, and about twice as much in ReO₃.", "The mean free path isn't scaled to the converged plasma energy, and its convergence with the mesh for the Fermi surface wasn't checked. With an eighth of the points on the mesh for the Fermi surface, the resistivity comes out 2% higher, and changes by up to 2% along single directions, and the wire's differs by 1%. The full mesh's density of states is within 3% of the converged one. The phonons' own mesh wasn't refined. The phonons were calculated directly at none of the wavevectors that would double the primitive cell, so an instability there could be missed."]}, "run_times": {"this_property": ["PBEsol single point, 2 runs (5 atoms): 3 s (75 k-points) and 6 s (800 k-points) on 4 vCPUs (Intel Xeon).", "PBEsol relaxation (5 atoms, 288 k-points, 5 steps): 8 s on 4 vCPUs (Intel Xeon).", "PBEsol+SOC DFPT electron–phonon coupling with its ground state, Boltzmann resistivity and Eliashberg equations (5 atoms, 243 k-points, 9-point q-mesh, 4,608-point fine k- and q-mesh): 42 min on 60 vCPUs (Intel Xeon).", "Together these used 42 vCPU-hours."]}}